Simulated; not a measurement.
{"formula": "CrV2S6", "space_group": "P2/c", "property": "refractive index and optical absorption", "method": {"name": "r²SCAN+rVV10 by independent particles, moved to HSE06's gap, without excitons, local fields, phonons or spin–orbit coupling", "program": "dft", "known_error": "We have no test on magnets, and in our tests on 54 other crystals with direct gaps over 1.2 eV, it missed the refractive index measured below the gap by 3% on average."}, "notes": ["HSE06 can open a false gap in a magnetic chalcogenide, pnictide or intermetallic compound of V, Cr, Fe, Co or Ni that is really a metal, or make a real gap far too wide: in one of our tests three times the measured one.", "The onsets share the error of HSE06's gap. In our tests on 44 magnetic insulators of 3d metals, HSE06 missed the measured gap, mostly an edge of absorption, by 0.7 eV on average, and was usually too wide.", "The remaining notes are on the crystal's structure and ground state.", "r²SCAN+rVV10 can choose the wrong magnetic order, or give one to a crystal that really has none."], "caution": "Some of these results are doubtful; see the notes after them.", "values": {"refractive_index_at_long_wavelengths": 4.19, "electronic_permittivity": 18.2, "refractive_index_at_589_nm": 3.23, "refractive_index_at_589_nm_by_polarisation": {"at 44° from c": 3.26, "along b": 3.26, "at 25° from a": 3.17}, "birefringence_at_long_wavelengths": 1.893, "birefringence_at_589_nm": 0.096, "abbe_number": null, "onset_of_direct_absorption_at_1_per_μm_eV": 0.76, "onset_above_band_gap_eV": 0.13, "onset_of_direct_absorption_at_10_per_μm_eV": 1.01, "direct_absorption_at_589_nm_per_μm": 36, "efficiency_of_an_ideal_solar_cell_0.5_μm_thick_by_direct_absorption_percent": 18.5}, "structure": {"cell": {"a": 7.074, "b": 3.262, "c": 15.059, "beta": 109.26}, "sites": [["Cr", "2e", 0, 0.2451, 0.25], ["V", "4g", 0.3294, 0.3303, 0.912], ["S", "4g", 0.0884, 0.2416, 0.4157], ["S", "4g", 0.2441, 0.2571, 0.7524], ["S", "4g", 0.4243, 0.2343, 0.0801]], "relaxed_in": "r²SCAN+rVV10", "starting_structure": "a calculated one from the Alexandria database"}, "ground_state": {"method": "r²SCAN+rVV10", "program": "dft", "energy_above_hull_meV_per_atom": 61, "magnetic_order": "antiferromagnetic"}, "notes_on_the_results": {"notes": ["Every transition is moved up by 0.45 eV, which makes the least direct gap 0.76 eV, as in HSE06. The band gap in HSE06 is 0.62 eV, and without phonons nothing is absorbed between the two.", "The transition across r²SCAN+rVV10's least direct gap is weak: its Kane energy 2|p|²/m is 0.18 eV, as a mean over polarisations. That is summed over the 2 transitions within about 0.03 eV of the lowest. The first transition at that point whose mean Kane energy is 1 eV or more lies 1.64 eV higher.", "The polarisations' onsets lie close together: their spread, from where one reaches 1 per μm to where all do, is 0.01 eV.", "Up to 8 eV, the mean ε₂, smoothed, has peaks of 15 at 1.2 eV, 13 at 1.7 eV and 12 at 4.3 eV.", "Light of 589 nm lies above the direct gap, so the index there is the real part of a complex one, which we haven't tested and which can change fast with the wavelength. The mean index doesn't rise from 656 nm to 486, where it is 3.60 and 3.23, so it has no Abbe number.", "The mean indices, the absorption, its onsets and the efficiency are from n and k averaged over the three principal polarisations, whose permittivities are the eigenvalues of the complex tensor. The electronic permittivity is the mean of those eigenvalues in the static limit, and so needn't be the mean index squared. At 589 nm the three polarisations have indices of 3.12, 3.26 and 3.31, and coefficients 4πk/λ of 16, 42 and 51 per μm. The principal polarisations aren't all linear here, so their indices differ from those of linear ones, which give the birefringence. Where the polarisations differ much, a real film or powder can be far from their mean, depending on its grains' size and orientation.", "Sunlight (AM1.5G) offers 61.4 mA/cm² above the band gap of 0.62 eV, of which a film 500 nm thick on a mirror, with no reflection at its front, absorbs 57.2 by direct transitions. With only the radiative loss of a perfect absorber with that gap, a film's efficiency would be 18.5%. That is as uncertain as the absorption near the edge.", "The shift exceeds the gap that it corrects, so the strength of the absorption near the edge is uncertain. Where that absorption is strong, the index is uncertain too, even at long wavelengths. In a magnet one shift for all transitions is crude, and those within an ion's own shell, which colour many such crystals, are missing. Local fields would lower the index and the absorption most for light polarised perpendicular to its layers. In our tests on four layered semiconductors, that index less the one within the layers was 0.2 to 0.6 too high, so a large birefringence may be half the real one, and a small one many times too small or of the wrong sign.", "The remaining notes are on the crystal's structure and ground state.", "The crystal's relaxation began in space group C2/m with 9 atoms in the primitive cell, and didn't keep that symmetry.", "The pattern of the opposed spins is in doubt, since the order that was lowest in rougher runs seems to lack a change of structure by which the ground state gained.", "Against the structure on which the magnetic orders were first compared, the lowest one's relaxation strains the crystal by up to 1.7% and shifts atoms by up to 0.27 Å.", "Calculated moments can open a gap as narrow as this crystal's in one that is really a metal, as r²SCAN's do in TaSe₂, though a real gap may also be wider."]}, "run_times": {"this_property": ["HSE06 single point with band energies, 4 runs (36 atoms, 12 k-points, spin-polarised): from 89 s (bands at 5 k-points) to 1.9 min (bands at 8 k-points) on 32 vCPUs (AMD EPYC), summing to 6.8 min.", "PBEsol+U single point, 6 runs (36 atoms, 4 k-points, spin-polarised): 15 to 22 s each on 4 vCPUs (AMD EPYC), summing to 1.8 min.", "PBEsol+U search for the lowest filling of the orbitals (36 atoms, 4 k-points, spin-polarised, light settings): 9.5 min on 4 vCPUs (AMD EPYC).", "HSE06 single point with band energies (36 atoms, 12 k-points, bands at 10 k-points, spin-polarised): 17 min on 32 vCPUs (AMD EPYC).", "r²SCAN+rVV10 single point with independent-particle optics, 2 runs (36 atoms, 192 k-points, spin-polarised): 3.6 min (1 k-point for the optics, 103 empty bands) and 2.1 h (189 empty bands) on 16 vCPUs (AMD EPYC).", "Together these used 49 vCPU-hours."]}}